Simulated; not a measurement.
{"formula": "In2Te3", "space_group": "Imm2", "property": "an insulator's optical gap, which is its quasiparticle gap less the exciton's binding", "method": {"name": "G₀W₀ with the Wannier–Mott model, starting from the crystal as relaxed in r²SCAN+rVV10", "program": "dft", "as_run": ["Optical gap by G₀W₀, with the Wannier–Mott model in place of the Bethe–Salpeter equation, in the DFT code, from r²SCAN's states on its structure from r²SCAN+rVV10. Spin–orbit coupling, phonons and the ions' screening are left out."], "by_quantity": ["optical gap: G₀W₀ and the Wannier–Mott model, for the lowest exciton, which may be dark or indirect; with the binding by the Wannier–Mott model"], "in_general": "The lowest singlet exciton's binding energy is taken off G₀W₀'s gap from r²SCAN, which copper can make 1 eV too low. Spin–orbit coupling, phonons and the ions' screening are left out. The result missed 45 measured optical gaps above 3 eV by 0.4 eV on average, against HSE06's 0.8. It was 0.3 eV too high in d⁰ and f⁰ oxides under 5 eV, probably partly because our basis is incomplete, and averaged 0.3 too low above 5 eV. The DFT code calculates the quasiparticle levels and solves the equation. Our own scripts extrapolate both in k-points and basis, subtract the binding from the gap, and use the Wannier–Mott formula for an exciton that is too wide.", "caveats": ["No parameter was fitted to measurement, but r²SCAN is G₀W₀'s usual start here because it came nearest to measured gaps in tests, which may have included this crystal.", "The real crystal is zinc blende with a third of its In sites empty, at random or in a large superstructure. This is a small ordered model of it, in Imm2."]}, "notes": ["Optical gap by G₀W₀, with the Wannier–Mott model in place of the Bethe–Salpeter equation, in the DFT code, from r²SCAN's states on its structure from r²SCAN+rVV10. Spin–orbit coupling, phonons and the ions' screening are left out."], "structure": {"cell": {"a": 4.377, "b": 13.18, "c": 6.246}, "sites": [["In", "4d", 0, 0.16, 0], ["Te", "2a", 0, 0, 0.2784], ["Te", "4d", 0, 0.3502, 0.2086]], "relaxed_in": "r²SCAN+rVV10", "starting_structure": "a calculated one from the Materials Project"}, "values": {"optical_gap_by_G₀W₀_and_the_Wannier–Mott_model_in_eV": "1.12 (with the binding by the Wannier–Mott model)", "energy_of_the_lowest_direct_exciton_by_G₀W₀_and_the_Wannier–Mott_model_in_eV": 1.17, "excess_of_the_least_direct_gap_over_the_band_gap_by_G₀W₀_before_the_exciton_in_eV": 0.05, "binding_energy_of_the_exciton_that_the_optical_gap_counts_in_eV": "0.01 (by the Wannier–Mott model)", "band_gap_by_G₀W₀_before_the_exciton_in_eV": 1.13, "is_found_to_have_a_dark_or_weak_lowest_exciton_with_no_bright_line_within_0.4_eV_(counted_as_no_if_its_brightness_isn't_calculated)": false}, "notes_on_the_results": {"notes": ["Band gap by G₀W₀: 1.13 eV, indirect, from the zone-boundary point k = (0, 1, 0) to Γ. The least direct gap is 1.18 eV, at Γ. Other k-points, in another valley or along a flat band, lie so near an edge in energy that whether the gap is direct is too close to tell. Taken at face value, the valence band is 0.05 eV lower at Γ than at the zone-boundary point k = (0, 1, 0). Here k is in the reciprocal axes of the conventional cell.", "The bands' curvature at r²SCAN's least direct gap suggests an exciton with a radius of 60 Å, too wide for the equation's k-meshes, so the equation wasn't tried. The Wannier–Mott model stands in, with r²SCAN's masses and an electronic permittivity of 9.21 by perturbation theory. It gives a binding energy of 0.01 eV. The exciton's brightness isn't calculated.", "Optical gap: 1.12 eV, with a numerical error of about 0.06 eV. The binding energy is taken off the band gap, which lies a little under the least direct one.", "Spin–orbit coupling narrows r²SCAN's gap by 0.03 eV, which isn't included."], "on_the_method": {"caveats": ["The bands' curvature at r²SCAN's least direct gap suggests an exciton with a radius of 60 Å, too wide for the equation's k-meshes, so the equation wasn't tried. The Wannier–Mott model stands in, with r²SCAN's masses and an electronic permittivity of 9.21 by perturbation theory. It gives a binding energy of 0.01 eV."], "uncertainty_of_the_calculation": {"optical gap": "0.06 eV"}}}, "run_times": {"this_calculation": ["G₀W₀@r²SCAN quasiparticle energies with their ground state, 5 runs (5 atoms): from 51 s (4 k-points, 446 bands, 100 eV screening cutoff) to 16 min (4 k-points, 1,760 bands, 260 eV screening cutoff) on 4 vCPUs (Intel Xeon), summing to 27 min.", "G₀W₀@r²SCAN quasiparticle energies with their ground state (5 atoms, 72 k-points, 446 bands, 100 eV screening cutoff): 12 min on 16 vCPUs (Intel Xeon).", "r²SCAN+rVV10 single point with band energies (5 atoms, 135 k-points, bands at 21 k-points): 24 s on 4 vCPUs (Intel Xeon).", "r²SCAN single point, 2 runs (5 atoms): 7 s (192 k-points) and 11 s (48 k-points) on 4 vCPUs.", "r²SCAN single point with band energies, 4 runs (5 atoms): from 7 s (135 k-points, bands at 2 k-points) to 29 s (135 k-points, bands at 110 k-points) on 4 vCPUs, summing to 65 s.", "r²SCAN DFPT permittivity and Born charges with their ground state (5 atoms, 480 k-points, 3,520-point k-mesh for the field's response in a reduced basis, 4,928-point k-mesh for the sum of the electric susceptibility): 20 min on 16 vCPUs (Intel Xeon).", "r²SCAN+SOC single point with band energies (5 atoms, 72 k-points, with a search for the band edges over many further k-points): 2.0 min on 16 vCPUs (Intel Xeon).", "Together these used 11 vCPU-hours."]}}